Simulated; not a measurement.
{"formula": "Zr2TiAgN", "space_group": "P4/mmm", "property": "plasma frequency and Fermi velocity", "method": {"name": "r²SCAN", "program": "The DFT code and BoltzTraP2 26.3.1", "known_error": "In our tests on 28 metals, its plasma frequencies missed the measured ones by 13% in the median and were mostly too high, most of all in the magnets Fe and FeSn, at 1.7 and 2.6 times the measured."}, "notes": ["BoltzTraP2 interpolated the bands from 544 irreducible k-points. The sums over the Fermi surface are at 300 K, without spin–orbit coupling, averaged over magnetic domains. The plasma frequency is Drude's, unscreened. All electrons are taken to have one mean free path λ, which isn't calculated. Correlations that make electrons heavier are left out.", "These are the figures of the magnetic order that is given, and can change much with that order.", "The remaining notes are on the crystal's structure and ground state.", "r²SCAN can give a metal moments that are too large, or that the real one lacks, and can choose the wrong order."], "structure": {"cell": {"a": 4.5, "c": 4.102}, "sites": [["Zr", "2e", 0, 0.5, 0.5], ["Ti", "1a", 0, 0, 0], ["Ag", "1c", 0.5, 0.5, 0], ["N", "1b", 0, 0, 0.5]], "relaxed_in": "r²SCAN", "starting_structure": "a calculated one from the Alexandria database"}, "values": {"plasma_frequency_eV": 3.24, "rms_fermi_velocity_1e5_m_per_s": 3.87, "resistivity_times_mean_free_path_1e-16_ohm_m2": 19.4, "lowest_plasma_frequency_eV": 2.68, "highest_plasma_frequency_eV": 3.48, "resistivity_times_mean_free_path_along_best_axis_1e-16_ohm_m2": 17.8, "resistivity_times_mean_free_path_along_worst_axis_1e-16_ohm_m2": 24.0}, "ground_state": {"method": "r²SCAN", "program": "dft", "energy_above_hull_meV_per_atom": 52, "magnetic_order": "antiferromagnetic"}, "notes_on_the_results": {"notes": ["The plasma frequency is 3.48 eV in the ab plane and 2.68 along c, with a root mean square of 3.24. On their own k-mesh, these sums have 0.45 states per eV and atom at the Fermi level.", "The resistivity times λ is 17.8 × 10⁻¹⁶ Ω m² in the ab plane and 24.0 along c, with a harmonic mean of 19.4."]}, "run_times": {"this_property": ["r²SCAN single point with band energies, 5 runs (10 atoms, 512 k-points, spin-polarised): from 21 s (bands at 90 k-points) to 38 s (bands at 320 k-points) on 16 vCPUs (AMD EPYC), summing to 2.5 min.", "BoltzTraP2, band interpolation and Boltzmann transport, 3 runs (10 atoms, 16 bands): from 6 s (90 irreducible k-points) to 8 s (544 irreducible k-points) on 4 vCPUs (AMD EPYC), summing to 21 s.", "Together these used 42 vCPU-minutes."]}}